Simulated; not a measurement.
{"formula": "Pt2GeO6", "space_group": "C2/m", "property": "Seebeck coefficient against doping and temperature", "of": {"carriers": "electrons"}, "method": {"name": "Boltzmann equation at a constant relaxation time, on r²SCAN's bands with spin–orbit coupling and without rVV10", "program": "The DFT code and BoltzTraP2 26.3.1", "known_error": "In our only tests with gaps over 1 eV in r²SCAN, on three oxides and TiCoSb, whose gaps reach 2.2 eV, it fell short of all 14 measured coefficients, typically by a third."}, "notes": ["BoltzTraP2 interpolated the bands from 276 k-points that symmetry leaves distinct, and misses further points near the edges by about 1 meV.", "Each mass is that of one parabolic band with as many electrons and the same conductivity or Seebeck coefficient.", "The values without an axis are for grains of all orientations side by side. In so low a symmetry the axes are the conductivity's principal ones, which are found anew at each doping and temperature.", "While one sign of carrier conducts, the coefficient depends on how the relaxation time changes with energy, and not on its length. The second set of values has scattering in proportion to the density of states, which in doped crystals missed measurements by more, nearly always falling short, and sometimes had the wrong sign.", "Doping only moves the Fermi level in the static crystal's bands, which is crude at 10²¹ per cm³. Phonon drag and polarons are left out, and whether the crystal can be so doped or so heated isn't calculated.", "The remaining notes are on the crystal's structure and ground state.", "In our tests on compounds of Rh, Ir, Pd, Pt or Au with oxygen or a halogen, the gap in r²SCAN+rVV10 was typically 30 to 50% narrower than HSE06's, which may itself be too wide."], "values": {"net_doping_per_cm3": [1e+18, 1e+19, 1e+20, 1e+21], "seebeck_coefficient_microvolt_per_K": {"300 K": [-506, -310, -135, -57], "600 K": [-610, -413, -227, -108], "900 K": [-690, -492, -301, -152]}, "seebeck_coefficient_with_scattering_by_density_of_states_microvolt_per_K": {"300 K": [-450, -257, -92, 4], "600 K": [-540, -343, -155, -14], "900 K": [-597, -399, -206, -44]}, "seebeck_coefficient_by_axis_microvolt_per_K": {"best conducting": {"300 K": [-507, -311, -136, -53], "600 K": [-610, -413, -225, -104], "900 K": [-687, -490, -298, -149]}, "second": {"300 K": [-505, -309, -135, -65], "600 K": [-614, -417, -232, -116], "900 K": [-698, -500, -309, -159]}, "third": {"300 K": [-504, -308, -132, -57], "600 K": [-607, -410, -223, -106], "900 K": [-686, -488, -297, -147]}}, "conductivity_over_relaxation_time_1e18_per_ohm_m_s": {"300 K": [0.027, 0.27, 2.6, 21], "600 K": [0.025, 0.25, 2.4, 20], "900 K": [0.022, 0.22, 2.1, 18]}, "conductivity_over_relaxation_time_by_axis_1e18_per_ohm_m_s": {"best conducting": {"300 K": [0.044, 0.44, 4.3, 34], "600 K": [0.041, 0.41, 4.0, 32], "900 K": [0.035, 0.35, 3.4, 28]}, "second": {"300 K": [0.023, 0.23, 2.2, 19], "600 K": [0.021, 0.21, 2.1, 18], "900 K": [0.019, 0.19, 1.8, 16]}, "third": {"300 K": [0.015, 0.14, 1.4, 11], "600 K": [0.013, 0.13, 1.3, 10], "900 K": [0.011, 0.11, 1.1, 8.8]}}, "fermi_level_above_the_conduction_band_bottom_eV": {"300 K": [-0.09, -0.02, 0.06, 0.26], "600 K": [-0.23, -0.11, 0.02, 0.23], "900 K": [-0.41, -0.23, -0.05, 0.19]}, "conductivity_mass_in_electron_masses": {"300 K": [1.0, 1.0, 1.1, 1.3], "600 K": [1.1, 1.1, 1.2, 1.4], "900 K": [1.3, 1.3, 1.3, 1.6]}, "seebeck_mass_in_electron_masses": {"300 K": [1.1, 1.1, 1.1, 1.9], "600 K": [1.2, 1.2, 1.3, 2.0], "900 K": [1.5, 1.5, 1.6, 2.1]}, "highest_power_factor_over_relaxation_time_1e10_W_per_m_K2_s": {"300 K": 6.9, "600 K": 23, "900 K": 41}, "doping_at_that_power_factor_per_cm3": {"300 K": 1e+21, "600 K": 1e+21, "900 K": 1e+21}, "seebeck_coefficient_at_that_power_factor_microvolt_per_K": {"300 K": -57, "600 K": -108, "900 K": -152}, "with_a_coefficient_of_at_least_100_microvolt_per_K": {"highest_power_factor_over_relaxation_time_1e10_W_per_m_K2_s": {"300 K": 4.7}, "doping_at_that_power_factor_per_cm3": {"300 K": 1e+20}, "seebeck_coefficient_at_that_power_factor_microvolt_per_K": {"300 K": -132}}, "gap_of_these_bands_eV": 1.93}, "structure": {"cell": {"a": 12.246, "b": 3.026, "c": 5.577, "beta": 95.34}, "sites": [["Pt", "4i", 0.3368, 0, 0.6712], ["Ge", "2a", 0, 0, 0], ["O", "4i", 0.1535, 0, 0.089], ["O", "4i", 0.1731, 0, 0.568], ["O", "4i", 0.4984, 0, 0.7755]], "relaxed_in": "r²SCAN+rVV10", "starting_structure": "a calculated one from the Alexandria database"}, "ground_state": {"method": "r²SCAN+rVV10", "program": "dft", "energy_above_hull_meV_per_atom": 107, "magnetic_order": "none"}, "notes_on_the_results": {"notes": ["The bands have a gap of 1.93 eV, against a gap of 1.89 eV without spin–orbit coupling.", "Within 0.3 eV of their bottom, the conduction bands have minima at Γ (one valley) and at a point near k = (0.01, 0.29, −0.5) (2 valleys, 0.22 eV higher). Here k is in the reciprocal axes of the conventional cell. Valleys with a barrier of under 15 meV between them count as one.", "The highest power factor is sought among the dopings of 10¹⁷ to 10²¹ per cm³ that give the coefficient the carriers' own sign, and leave the Fermi level within 0.5 eV of the gap. At 300, 600 and 900 K it is still rising at one of those limits. At 300 K its coefficient is under 100 μV/K in size, so the carriers' own conduction of heat would leave a poor thermoelectric."]}, "run_times": {"this_property": ["r²SCAN single point, 2 runs (9 atoms): 7 s (96 k-points) and 11 s (384 k-points) on 4 vCPUs (AMD EPYC).", "r²SCAN single point with band energies, 2 runs (9 atoms, 96 k-points): 8 s (bands at 21 k-points) and 11 s (bands at 182 k-points) on 4 vCPUs (AMD EPYC).", "r²SCAN+SOC single point with band energies, 3 runs (9 atoms, 96 k-points): from 7 s (bands at 14 k-points) to 18 s (bands at 190 k-points) on 16 vCPUs (AMD EPYC), summing to 38 s.", "BoltzTraP2, band interpolation and Boltzmann transport (9 atoms, 7 bands, 276 irreducible k-points): 10 s on 4 vCPUs (Intel Xeon).", "BoltzTraP2, band interpolation and search for valleys (9 atoms, 7 bands, 276 irreducible k-points): 5 s on 4 vCPUs (Intel Xeon).", "Together these used 14 vCPU-minutes."]}}